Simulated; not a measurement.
{"formula": "HfPd9Ga2", "space_group": "P4/mmm", "property": "orbital make-up of the electronic states", "method": {"name": "r²SCAN, with Löwdin's projections of the states", "program": "our DFT code", "known_error": "In our tests on 61 crystals, our DFT code and VASP agreed within 0.05 eV on a centre and 1 point on a share nine times in ten, but another choice of orbitals often changes a share by 10 to 60% of itself, and typically moves a centre by 0.1 eV, or by 0.3 for an early metal's d and 0.7 for a metal's p."}, "notes": ["Our DFT code projects the states on free atoms' orbitals, made orthogonal by Löwdin's method, and our own script averages over energy, so counts and shares are approximate.", "A shell's centre is the mean energy of the middle 80% of its filled states, over all its element's atoms, and its marks are the means around their 10% and 90% points. Its count includes its share of the bonds, so a formally empty shell has one too.", "Energies are from the Fermi level, and states are counted down to −12 eV, or −17 for Hf 5d, Ga 4s and Ga 4p. A shell may have gaps between its marks, so its centre is a mean and needn't be a level. Weight in a distant band can pull a mark far out, and the centre too.", "Densities of states are of both spins, and are converged to about 5%, except beside narrow peaks and in dips. Those at the Fermi level are averaged over about 0.1 eV, so beside a steep edge they take in its tail.", "The rest of the states lies in shells that aren't named, such as most elements' outer s, or in no orbital, as between the atoms. Most metals' empty p shells aren't projected on, so their neighbours' counts and shares take in part of that weight.", "These states are calculated without spin–orbit coupling, which would split Hf 5d."], "structure": {"cell": {"a": 3.947, "c": 11.602}, "sites": [["Hf", "1a", 0, 0, 0], ["Pd", "1c", 0.5, 0.5, 0], ["Pd", "2e", 0, 0.5, 0.5], ["Pd", "2h", 0.5, 0.5, 0.3349], ["Pd", "4i", 0, 0.5, 0.1708], ["Ga", "2g", 0, 0, 0.3413]], "relaxed_in": "r²SCAN", "starting_structure": "a calculated one from the Alexandria database"}, "values": {"filled_shells": {"Hf 5d": {"electrons_per_atom": 2.7, "centre_eV": -3.1, "lower_mark_eV": -5.1, "upper_mark_eV": -0.7}, "Pd 4d": {"electrons_per_atom": 9.3, "centre_eV": -2.79, "lower_mark_eV": -4.7, "upper_mark_eV": -0.9}, "Ga 4s": {"electrons_per_atom": 1.3, "centre_eV": -6.17, "lower_mark_eV": -8.3, "upper_mark_eV": -0.6}, "Ga 4p": {"electrons_per_atom": 1.9, "centre_eV": -3.78, "lower_mark_eV": -5.7, "upper_mark_eV": -1.1}}, "states_at_the_fermi_level_per_eV_per_atom": 0.56, "mean_states_per_eV_per_atom_in_ranges_from_the_fermi_level": {"−1.5 to 0 eV": 1.14, "−0.3 to 0 eV": 0.85, "0 to 0.3 eV": 0.32, "0 to 1.5 eV": 0.2}, "shares_at_the_fermi_level_percent": {"Pd 4d": 77, "Hf 5d": 4, "Ga 4p": 4, "Ga 4s": 4, "the rest": 11}, "states_at_the_fermi_level_per_eV_per_atom_of_its_element": {"Hf 5d": 0.3, "Pd 4d": 0.58, "Ga 4s": 0.14, "Ga 4p": 0.14}}, "ground_state": {"method": "r²SCAN", "program": "our DFT code", "energy_above_hull_meV_per_atom": 24, "magnetic_order": "none"}, "notes_on_the_results": {"notes": ["Within 1.5 eV of the Fermi level the density of states, per eV and atom and averaged over about 0.1 eV, is highest (1.83) at the lower end of that range. Within 1.5 eV of the Fermi level it is lowest (0.13) at +0.50 eV."]}, "run_times": {"this_property": ["Our DFT code, r²SCAN single point with density of states (12 atoms, 243 k-points, 1,734-point k-mesh for the density of states): 31 s on 16 vCPUs (Intel Xeon)."]}}